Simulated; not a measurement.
{"formula": "Zr4AuZnC2", "space_group": "P-6m2", "property": "optical response and colour of a metal", "method": {"name": "r²SCAN", "program": "dft", "known_error": "In our tests on 21 metals, its reflectance near 633 nm missed the measured one by 4 percentage points in the median, but by 19 to 28 in copper, TiN and AuAl₂, and in an earlier test by 38 in VN."}, "notes": ["The spectrum is that of independent particles, without local fields or spin–orbit coupling. The free electrons' damping isn't calculated, but taken as 0.1 eV. The transitions between bands are smeared by 0.1 eV, and their lifetimes, which would smooth peaks and dips, are left out.", "A reflectance is a flat surface's at normal incidence, and the colour is that of its mirror reflection in daylight. They and ε are means over polarisations. The film is free-standing and has that mean ε, and the sunlight is AM1.5G. The sphere is far smaller than the wavelength, and a value for a range is a mean over photon energy. The dip is the lowest clear local minimum from 390 to 750 nm, and its place is only rough.", "The lowest plasmon is taken as the first energy at which ε₁ rises through zero with an ε₂ under 2, or under 5 if that zero is sharp. The strongest peak of energy loss can lie far higher. Over 8 eV ε₁ often grazes zero, so the plasmon can be many eV wide, and another zero could have counted. Its energy hasn't been tested against measurement."], "structure": {"cell": {"a": 3.326, "c": 14.218}, "sites": [["Zr", "2g", 0, 0, 0.3381], ["Zr", "2h", "1/3", "2/3", 0.1575], ["Au", "1a", 0, 0, 0], ["Zn", "1d", "1/3", "2/3", 0.5], ["C", "2i", "2/3", "1/3", 0.2491]], "relaxed_in": "r²SCAN", "starting_structure": "a calculated one from the Open Quantum Materials Database"}, "values": {"unscreened_plasma_energy_of_free_electrons_eV": 3.23, "least_unscreened_plasma_energy_over_polarisations_eV": 2.02, "polarisation_of_plasmon_and_onset": "across c", "lowest_plasmon_eV": 14.63, "interband_onset_eV": null, "reflectance_percent": {"450 nm": 45, "550 nm": 34, "633 nm": 35, "650 nm": 36}, "permittivity_at_633_nm": {"ε1": 1.7, "ε2": 8.0}, "dip_in_reflectance": {"wavelength_nm": 600, "reflectance_percent": 33}, "interband_ε2": {"0.5 eV": 57, "0.75 eV": 60, "1 eV": 36, "1.25 eV": 21, "1.5 eV": 16, "2 eV": 7.9, "3 eV": 15, "5 eV": 7.6}, "colour_CIELAB": {"L*": 66, "a*": 4, "b*": -12, "C*": 12}, "sunlight_absorbed_by_an_opaque_piece_percent": 46, "daylight_through_a_10_nm_film_percent": 43, "width_of_hyperbolic_range_eV": 0.0, "absorption_of_a_small_sphere_in_water_um2_per_um3": {"400 to 700 nm": 15, "700 to 1350 nm": 8.0}, "mean_interband_ε2_from_800_to_2500_nm": 38}, "ground_state": {"method": "r²SCAN", "program": "dft", "energy_above_hull_meV_per_atom": 100, "magnetic_order": "none"}, "notes_on_the_results": {"notes": ["The free electrons' plasma energy is 3.23 eV (3.7 across c and 2.0 along c). The plasmon is given for light polarised across c, where the crystal conducts best. That polarisation's ε₁ first rises through zero at 1.83 eV, but with an ε₂ of 6.9 that is too damped to count as a plasmon. The lowest zero that is sharp, or has little loss, is the plasmon at 14.63 eV.", "Up to 8 eV, the mean ε₂ of the transitions between bands has local peaks of 16 at 2.8 eV and 9.4 at 6.5 eV. For light polarised across c, the ε₂ of the transitions between bands is already over 1 at 0.3 eV, the lowest energy that is looked at, so no onset is given. A clear window, in which it stays under 1 just above the plasmon, is looked for only where the plasmon lies under 5 eV.", "Between 0.5 and 5 eV, a small sphere of it in water absorbs with its most prominent peak at 1.76 eV, where its cross-section for each volume is 25 μm² per μm³ and ε is −3.0 + 6.4i for the polarisation that absorbs most. By 5 eV that cross-section has risen further, to 56. The sphere's plasmon needs ε₁ near −3.5 and a small ε₂.", "From 3.83 eV to 5.72 eV, ε₁ is negative for one polarisation and positive for another, and that is the widest of several such stretches. But to count as hyperbolic it has to be larger in size than ε₂ in both, and no such range is 0.05 eV wide. Within that stretch it comes nearest at 5.40 eV, where ε is −1.5 + 6.4i across c and 5.2 + 8.0i along c."]}, "run_times": {"this_property": ["r²SCAN single point with independent-particle optics (8 atoms, 507 k-points, 106 bands, k·p interpolation between the k-points): 44 s on 4 vCPUs (AMD EPYC)."]}}